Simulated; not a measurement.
{"step": "H in the O vacancy → the vacancy + H on a nearby anion, in a cell of charge +1", "site": "a vacancy of O", "place": "6.3 Å into the amorphous InGaZnO₄ from interface 1, amorphous InGaZnO₄ under amorphous HfO₂", "stack": "amorphous HfO₂ on amorphous InGaZnO₄", "series": ["the reactions of one O vacancy (at O65, a vacancy of O) in a stack of amorphous HfO₂ on amorphous InGaZnO₄, by the reagent", "the step H in the O vacancy → the vacancy + H on a nearby anion, in a cell of charge +1, at the O vacancy of amorphous InGaZnO₄ in a stack of amorphous HfO₂ on amorphous InGaZnO₄, by its depth at interface 1, amorphous InGaZnO₄ under amorphous HfO₂", "H in the O vacancy → the vacancy + H on a nearby anion, in a cell of charge +1, at the vacancy that O65 leaves in a stack of amorphous HfO₂ on amorphous InGa₃Zn₂O₈, and in stacks made from the same glass, by the channel's share of In among In and Ga"], "model": "The clean cell has 260 atoms and is 11.0 × 11.0 Å in the plane. It repeats 14 Å of amorphous InGaZnO₄ and 12 Å of amorphous HfO₂, with no vacuum. The periodic stack has 14 Å of amorphous InGaZnO₄ and 12 Å of amorphous HfO₂, with two abrupt interfaces and no hydrogen. Both glasses were melted and quenched together, with walls to keep their cations from mixing, on the learned potential NEP89, and then annealed on the learned potential PET-MAD, while a restraint kept the layers from polarising along the normal. This one was chosen from 8 that r²SCAN relaxed, by their energies, gaps, built-in fields and odd coordinations. r²SCAN aged it by keeping whichever of 280 local disturbances lowered it, and relaxed its atoms and its period at a fixed area. It is one model of many possible local structures.", "method": "Plane-wave PAW DFT in our DFT code, with waves that fade out about a cutoff of 510 eV and end at 561, the one k-point (¼, ¼, ¼) and 0.01 eV of Gaussian smearing. A model of springs sketched routes for this step, with its possible partners and the sides from which they meet. A learned potential followed those, and proposed 4 routes. The meta-GGA r²SCAN took a single point at each one's top, and relaxed the ends of the lowest 3, with all atoms free in a fixed lattice. It ran a climbing-image nudged elastic band of five inner images on 3 of them, and the one with about the lowest top is given, with a preference for the named bonds and for low ends. That path dipped under an end, so it was run again from the dip. The screened hybrid HSE06 then relaxed that route's ends and band again. The values in the double range-separated hybrid HISS are single points on HSE06's structures. A charge's periodic images are removed by this study's own solution of Komsa and Pasquarello's model for layered dielectrics. A band edge is the bulk's in the same functional, lined up by the potential in its layer. Every functional's start, top and end were solved with a search for lower electronic states. This is one step at one site of one model, and another mechanism can be lower. The energies have no vibrations, tunnelling or temperature.", "known_errors": "Against 10 measured activation energies of H₂'s reaction with dangling bonds and of the H's loss, with zero-point terms, HSE06 was 0.35 eV off on average (16% of their size). That missed our marks, but beat predicting no change between like cases. The others' mean misses were: HISS 0.36 eV (17%), r²SCAN 0.39 eV (18%). At the Si and Ge of a channel, its barriers counted from H₂ in the gas were on average 0.33 eV too low (21%), and its energies to free an H atom 0.48 eV too high (18%). Some of the measured barriers count from H₂ dissolved in the oxide, which could move that first error by 0.1 eV (6%) either way. Those are all in Si, SiGe, SiC or SiO₂, and no other material's, passivant's or step's energy was checked. In 162 cases drawn at random, a wider search from another seed found a top over 0.1 eV lower in r²SCAN for 11, by up to 1.05 eV (65% of its barrier). In 124 cases, VASP's r²SCAN barrier on the same structures differed by 0.01 eV on average (0.9%).", "notes": ["The two paths differ in whether Ga14–O236, Ga19–O121 and Zn54–O236 change, so some of the functionals' spread may come from that."], "conventions": "The reaction energy is the end's less the start's. Each is this route's own local minimum, with the reactants or the products side by side, and their lowest form can lie well under it. Atoms keep their numbers in the clean stack, but for added ones and the site's own H, which follow those, and z runs across the layers. Each near atom is given in one periodic image, so a bond may cross the cell's edge. An IAO charge is an atom's charge in our DFT code's intrinsic atomic orbitals. This thin cell's gap is wider than the bulk's, so it can hold a carrier on atoms that it would leave in a thick layer.", "bonds_in_HSE06": {"broken": ["Ga14–O236", "Ga15–O182", "Ga17–H261", "In25–O118", "In25–O245", "In25–H261", "In28–O132", "Zn56–O260"], "formed": ["Ga9–O260", "Ga17–In25", "In22–O245", "Zn51–O196", "Zn54–O236", "Zn56–O118", "Zn58–O90", "O132–H261"]}, "barrier_eV": {"HSE06": 1.34, "HISS": 1.55, "r²SCAN": 1.35}, "reverse_barrier_eV": {"HSE06": 1.81, "HISS": 2.24, "r²SCAN": 1.56}, "reaction_energy_eV": {"HSE06": -0.47, "HISS": -0.69, "r²SCAN": -0.21}, "agreement_of_the_functionals": {"spread_of_the_barrier": "0.21 eV, or 16% of HSE06's barrier", "all_give_the_reaction_energy_one_sign": true}, "paths": {"HSE06": {"distance_along_it_angstrom": [0.0, 1.41, 2.79, 4.31, 5.7, 7.4, 8.69], "uncorrected_energy_eV": [0.0, 0.07, 1.36, -0.05, -0.29, -0.52, -0.53], "lengths_angstrom": {"Ga9–O260": [3.44, 3.54, 3.4, 3.01, 2.02, 1.97, 1.94], "Ga9–H261": [3.15, 3.22, 2.44, 2.33, 2.47, 2.41, 2.41], "Ga14–O236": [2.22, 2.27, 2.5, 2.18, 2.24, 2.49, 3.08], "Ga15–O182": [1.99, 2.0, 2.01, 2.02, 2.14, 2.41, 2.49], "Ga17–In25": [3.41, 3.3, 3.01, 2.76, 2.75, 2.69, 2.69], "Ga17–H261": [1.61, 1.62, 1.87, 2.91, 3.06, 3.32, 3.36], "In22–O245": [2.78, 2.5, 2.36, 2.2, 2.21, 2.19, 2.11], "In25–O118": [2.21, 2.23, 2.25, 2.4, 2.58, 2.65, 2.6], "In25–O245": [2.18, 2.25, 2.32, 2.68, 2.61, 2.57, 2.75], "In25–H261": [2.14, 2.06, 2.54, 3.1, 3.05, 3.76, 3.64], "In28–O132": [2.21, 2.22, 2.49, 2.6, 3.02, 3.37, 3.47], "Zn51–O196": [2.58, 2.63, 2.62, 2.51, 2.35, 2.25, 2.23], "Zn54–O236": [3.27, 3.18, 3.09, 3.19, 3.06, 2.82, 2.26], "Zn56–O118": [2.69, 2.71, 2.54, 2.17, 2.05, 2.03, 2.03], "Zn56–O260": [2.0, 1.99, 2.01, 2.09, 2.7, 2.89, 2.92], "Zn58–O90": [2.56, 2.42, 2.22, 2.22, 2.26, 2.17, 2.15], "O132–H261": [3.11, 3.0, 1.48, 0.97, 0.96, 0.98, 0.98]}}, "r²SCAN": {"distance_along_it_angstrom": [0.0, 1.49, 2.47, 3.33, 4.44, 5.36, 6.38], "uncorrected_energy_eV": [0.0, 1.34, 0.28, 0.08, -0.13, -0.22, -0.25], "lengths_angstrom": {"Ga9–O260": [3.42, 3.31, 3.04, 2.69, 2.02, 1.98, 1.97], "Ga9–H261": [3.13, 2.41, 2.29, 2.37, 2.49, 2.43, 2.41], "Ga15–O182": [1.98, 1.99, 1.99, 2.02, 2.11, 2.2, 2.4], "Ga17–In25": [3.41, 3.13, 2.87, 2.81, 2.79, 2.76, 2.74], "Ga17–H261": [1.61, 1.86, 2.59, 3.09, 3.2, 3.09, 3.36], "Ga19–O121": [2.28, 2.14, 2.19, 2.27, 2.45, 2.59, 2.75], "In22–O245": [2.68, 2.53, 2.32, 2.26, 2.26, 2.24, 2.23], "In25–O118": [2.22, 2.22, 2.31, 2.39, 2.5, 2.54, 2.55], "In25–O245": [2.2, 2.26, 2.45, 2.57, 2.55, 2.56, 2.57], "In25–H261": [2.14, 2.62, 2.95, 3.12, 3.06, 3.44, 3.73], "In28–O132": [2.21, 2.41, 2.5, 2.61, 2.95, 3.3, 3.41], "Zn51–O196": [2.66, 2.74, 2.69, 2.57, 2.39, 2.32, 2.27], "Zn56–O118": [2.65, 2.59, 2.29, 2.12, 2.05, 2.05, 2.04], "Zn56–O260": [2.01, 2.01, 2.07, 2.2, 2.76, 2.83, 2.86], "Zn58–O90": [2.54, 2.33, 2.31, 2.27, 2.3, 2.21, 2.16], "O132–H261": [3.09, 1.47, 0.98, 0.97, 0.97, 0.97, 0.98]}}}, "hydrogen's_vibrations_in_r²SCAN": {"moving_atoms_with_all_others_held": ["H261"], "harmonic_modes_per_cm": {"start": [630, 818, 1690], "top": ["1197i", 975, 1028], "end": [747, 1110, 3267]}, "zero_point_energy_to_add_eV": {"barrier": {"H": -0.07, "D": -0.05}, "reverse_barrier": {"H": -0.193, "D": -0.137}, "reaction_energy": {"H": 0.123, "D": 0.087}}}, "rates": {"about": "Estimates as (kT/h) exp(−barrier/kT), with any zero-point term above, and with no entropy or tunnelling. They are for atoms that already lie as at that end, so the supply of a reactant isn't in them. A barrier under 0.15 eV has none, nor has a path with no top between its ends, or an end that is held or that lies over a dip. The isotope ratio is from the harmonic partition functions of the modes above. An error of 0.1 eV is a factor of 18 at 125 °C, and of 6 at 400 °C.", "forward at 125 °C": {"log10_per_second": {"HSE06": -3.2, "HISS": -5.8, "r²SCAN": -3.3}, "spread_in_decades": 2.6, "rate_over_that_with_D_for_every_moving_H": 2.0}, "forward at 400 °C": {"log10_per_second": {"HSE06": 3.6, "HISS": 2.1, "r²SCAN": 3.6}, "spread_in_decades": 1.5, "rate_over_that_with_D_for_every_moving_H": 1.6}, "reverse at 125 °C": {"log10_per_second": {"HSE06": -7.5, "HISS": -13.0, "r²SCAN": -4.4}, "spread_in_decades": 8.6, "rate_over_that_with_D_for_every_moving_H": 5.3}, "reverse at 400 °C": {"log10_per_second": {"HSE06": 1.0, "HISS": -2.2, "r²SCAN": 2.9}, "spread_in_decades": 5.1, "rate_over_that_with_D_for_every_moving_H": 2.7}}, "electrons_in_HSE06": {"gap of amorphous InGaZnO₄, eV": 2.62, "start": {"iao_charges": {"H261": -0.18, "Ga17": 0.91, "Ga9": 1.09, "In25": 1.18, "O132": -0.95}}, "top": {"iao_charges": {"H261": 0.12, "Ga17": 0.69, "Ga9": 1.09, "In25": 1.06, "O132": -0.87}, "localised orbitals over the valence edge of amorphous InGaZnO₄": [{"eV": 0.63, "spin": "both", "filling": 1.0, "largest_shares": {"O132": 0.22, "H261": 0.18, "Ga17": 0.12, "In25": 0.05}}]}, "end": {"iao_charges": {"H261": 0.37, "Ga17": 0.69, "Ga9": 1.1, "In25": 0.83, "O132": -0.83}, "localised orbitals over the valence edge of amorphous InGaZnO₄": [{"eV": 0.5, "spin": "both", "filling": 1.0, "largest_shares": {"Ga17": 0.21, "In25": 0.19, "O245": 0.09, "O118": 0.08}}]}}, "ends_in_HSE06": {"start": [{"atom": "H261", "bonds_angstrom": {"Ga17": 1.613, "In25": 2.137}, "bond_angles_degrees": [130.2]}, {"atom": "Ga17", "bonds_angstrom": {"H261": 1.613, "O121": 1.806, "O122": 1.832, "O236": 1.844}, "bond_angles_degrees": [100.1, 105.0, 109.8, 113.7, 113.7, 113.8]}, {"atom": "Ga9", "bonds_angstrom": {"O132": 1.769, "O250": 1.821, "O218": 1.883, "O83": 1.923}, "bond_angles_degrees": [86.9, 95.1, 102.4, 112.6, 127.9, 132.7]}, {"atom": "In25", "bonds_angstrom": {"O240": 2.105, "H261": 2.137, "O66": 2.169, "O245": 2.18, "O118": 2.213, "O116": 2.278}}, {"atom": "O132", "bonds_angstrom": {"Ga9": 1.769, "Zn58": 1.962, "In28": 2.207}, "bond_angles_degrees": [89.5, 104.9, 144.3]}], "end": [{"atom": "H261", "bonds_angstrom": {"O132": 0.982}}, {"atom": "Ga17", "bonds_angstrom": {"O121": 1.815, "O236": 1.846, "O122": 1.903, "In25": 2.687}, "bond_angles_degrees": [96.6, 97.7, 100.8, 104.6, 115.5, 137.0]}, {"atom": "Ga9", "bonds_angstrom": {"O250": 1.868, "O218": 1.909, "O132": 1.918, "O260": 1.945, "O83": 1.96}}, {"atom": "In25", "bonds_angstrom": {"O240": 2.139, "O66": 2.208, "O116": 2.25, "Ga17": 2.687}, "bond_angles_degrees": [72.1, 76.9, 115.8, 118.9, 123.5, 133.2]}, {"atom": "O132", "bonds_angstrom": {"H261": 0.982, "Ga9": 1.918, "Zn58": 2.277}, "bond_angles_degrees": [98.7, 108.3, 120.7]}]}, "near_atoms_in_HSE06_angstrom": {"start": {"H261": [0.36, -0.18, -0.91], "O132": [-0.89, 0.18, 1.92], "Ga17": [1.8, -0.89, -1.02], "Ga9": [-1.01, -1.55, 1.58], "In25": [-0.93, 0.58, -2.43], "Zn48": [-0.76, 2.74, 0.34], "O121": [2.68, -0.73, 0.55], "O66": [-1.89, 1.83, -0.94], "O250": [0.61, -2.37, 1.54], "O83": [-2.55, -1.64, 0.43], "O122": [1.73, -2.61, -1.65], "In28": [0.33, 1.74, 2.9], "Ga19": [1.87, -1.3, 2.62], "In30": [-3.47, 0.3, 0.03], "O236": [2.97, -0.02, -2.14], "O118": [-0.62, -1.53, -3.05], "O104": [1.98, 0.53, 2.79], "O245": [0.79, 1.76, -3.06], "O90": [-1.47, 2.75, 2.17], "Zn58": [-2.35, 0.56, 3.17], "Zn56": [-2.73, -2.33, -1.56], "O260": [-1.27, -3.64, -1.14], "O79": [-3.86, 0.83, 1.98], "O218": [-1.85, -2.87, 2.63], "Ga20": [-3.42, -2.76, 1.64], "O63": [-0.34, 0.98, 4.77], "Ga5": [0.4, -4.16, 2.05], "Zn54": [1.29, 0.93, -4.78], "In22": [0.56, 4.52, -2.81], "Ga14": [4.86, 0.81, -1.35], "Ga15": [-2.04, -2.69, 4.58], "Zn51": [3.79, 3.13, 3.24], "O196": [-4.93, 3.8, 2.22], "O182": [-1.18, -2.19, 6.29]}, "top, those over 0.1 Å from the start": {"H261": [0.0, 0.0, 0.0], "O132": [-0.61, 0.11, 1.35], "Ga17": [1.47, -0.71, -0.91], "Ga9": [-1.03, -1.64, 1.48], "In25": [-0.91, 0.48, -2.32], "Zn48": [-0.77, 2.58, 0.42], "O121": [2.56, -0.81, 0.6], "O250": [0.58, -2.51, 1.55], "O122": [1.42, -2.44, -1.48], "In28": [0.48, 1.73, 2.9], "O236": [2.7, -0.04, -2.15], "O118": [-0.78, -1.66, -3.01], "O104": [2.06, 0.47, 2.88], "O245": [0.76, 1.94, -3.01], "O90": [-1.44, 2.58, 2.29], "Zn58": [-2.2, 0.7, 3.21], "O260": [-1.4, -3.76, -1.15], "O79": [-3.71, 0.78, 1.99], "O63": [-0.44, 0.93, 4.63], "Ga5": [0.4, -4.28, 2.04], "Zn54": [1.36, 1.05, -4.71], "In22": [0.48, 4.25, -2.61]}, "end, those over 0.1 Å from the start": {"H261": [-0.3, -0.06, 1.36], "O132": [-1.24, -0.31, 1.19], "Ga17": [1.38, -0.68, -1.48], "Ga9": [-1.3, -2.21, 0.92], "In25": [-0.96, 0.45, -2.19], "Zn48": [-0.68, 2.69, 0.41], "O121": [2.5, -0.62, -0.05], "O66": [-1.91, 1.89, -0.81], "O250": [0.29, -2.56, 1.85], "O83": [-3.04, -1.86, 0.1], "O122": [1.54, -2.54, -1.86], "In28": [0.64, 1.91, 3.07], "Ga19": [1.56, -1.49, 2.71], "O236": [2.41, 0.15, -2.76], "O118": [-1.31, -2.02, -2.91], "O104": [1.27, 0.22, 2.19], "O245": [0.86, 2.3, -3.09], "O90": [-1.32, 2.48, 2.34], "Zn58": [-2.2, 0.64, 3.02], "Zn56": [-3.09, -2.13, -1.95], "O260": [-1.0, -3.54, -0.47], "O218": [-2.29, -3.04, 2.32], "Ga20": [-3.88, -2.79, 1.42], "O63": [-0.08, 1.07, 4.84], "Ga5": [0.42, -4.36, 2.13], "Zn54": [1.34, 0.95, -4.59], "In22": [0.47, 4.33, -2.72], "Ga14": [5.04, 0.92, -1.35], "Ga15": [-2.04, -2.78, 4.19], "Zn51": [3.93, 3.2, 3.22], "O196": [-5.1, 3.72, 2.32], "O182": [-1.1, -2.16, 6.41]}}, "other_routes_in_r²SCAN": ["Its top lies 0.24 eV over the given one's.", "Its top lies 0.26 eV over the given one's."], "in_a_second_code_eV": {"about": "r²SCAN single points on the same structures, over the start and uncorrected.", "VASP 6.6.1": {"top": 1.28, "end": -0.23}, "our DFT code": {"top": 1.34, "end": -0.25}}, "run_times": ["r²SCAN relaxation in our DFT code (260 atoms): 120 s on 16 vCPUs (AMD EPYC).", "r²SCAN single point with a search for lower states in our DFT code, 4 runs (260 atoms): 162 to 331 s each on 32 vCPUs (AMD EPYC).", "searches for saddles and their ends with a learned potential, and not DFT (260 atoms): 57 s on one shared H100.", "r²SCAN single point in our DFT code, 4 runs (260 atoms): 94 to 106 s each on 16 vCPUs (AMD EPYC, Intel Xeon).", "r²SCAN relaxation of a reaction's end in our DFT code, 8 runs (260 atoms): 207 to 477 s each on 16 vCPUs (AMD EPYC, Intel Xeon).", "r²SCAN elastic band in our DFT code, 4 runs (260 atoms): 824 to 965 s each on 32 vCPUs (AMD EPYC).", "HSE06 relaxation in our DFT code (260 atoms): 395 s on 32 vCPUs (AMD EPYC).", "HSE06 single point with a search for lower states in our DFT code, 2 runs (260 atoms): 64 to 70 s each on one H100.", "HSE06 relaxation of a reaction's end in our DFT code, 2 runs (260 atoms): 29 to 45 s each on one H200.", "HSE06 elastic band in our DFT code (260 atoms): 249 s on one H200.", "HSE06 single point with a search for lower states in our DFT code, 2 runs (260 atoms): 60 to 62 s each on one H200.", "HISS single point with a search for lower states in our DFT code, 3 runs (260 atoms): 88 to 113 s each on one H200.", "HISS single point with a search for lower states in our DFT code (260 atoms): 87 s on one H100.", "r²SCAN displacements of hydrogen in our DFT code, 3 runs (260 atoms): 304 to 415 s each on 16 vCPUs (AMD EPYC)."]}